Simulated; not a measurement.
{"formula": "Ca2NpTcN5", "space_group": "Cmc2_1", "property": "effective masses", "method": {"name": "r²SCAN without spin–orbit coupling or phonons, as the bare bands' conductivity masses, averaged over each edge's carriers at 300 K", "program": "The DFT code and BoltzTraP2 26.3.1", "known_error": "We have no test on magnets or on f bands, whose masses depend strongly on the functional."}, "notes": ["A carrier's mass is the harmonic mean over directions.", "The distance to the next band is the least at one k-point, among the states within 0.1 eV of the edge.", "The masses are averaged over magnetic domains.", "The moments are held in their order, which a real crystal may have lost at 300 K. Another order, even of nearly the same energy, can halve or double a heavy mass.", "In reality an actinide's 5f bands are much changed by spin–orbit coupling and by correlation, which are left out, so the figures for any edge that is made of them are only a rough guide.", "The remaining notes are on the crystal's structure and ground state.", "A partly filled 5f shell has several states in r²SCAN, and a calculation can end in one that is up to 0.1 eV per atom above the lowest, with another gap and another ranking of the magnetic orders.", "The ground state's moments on neptunium are the spins alone, without the orbital moments that spin–orbit coupling brings. The real moments on neptunium, and their order, may be quite different, or they may vanish.", "r²SCAN puts the filled 5f levels of neptunium too high and the empty ones too low, so the real gap may be much wider than r²SCAN's.", "The ground state's band edges weren't searched for again with spin–orbit coupling, so its gap with that may be too wide. The ground state's two gaps alone don't show whether spin–orbit coupling has inverted the bands.", "r²SCAN can choose the wrong magnetic order, or give one to a crystal that really has none."], "caution": "Some of these results are doubtful; see the notes after them.", "structure": {"cell": {"a": 3.448, "b": 13.418, "c": 10.621}, "sites": [["Ca", "4a", 0, 0.1026, 0], ["Ca", "4a", 0, 0.1479, 0.3511], ["Np", "4a", 0, 0.2083, 0.6433], ["Tc", "4a", 0, 0.4779, 0.2249], ["N", "4a", 0, 0.0401, 0.6381], ["N", "4a", 0, 0.284, 0.0164], ["N", "4a", 0, 0.316, 0.2613], ["N", "4a", 0, 0.3665, 0.6696], ["N", "4a", 0, 0.4953, 0.8823]], "relaxed_in": "r²SCAN", "starting_structure": "a calculated one from the Alexandria database"}, "values": {"electron_mass_mₑ": 1.9, "electron_masses_by_direction_mₑ": {"along a": 1.2, "along b": 1.4, "along c": 30}, "electron_density_of_states_mass_mₑ": 5.4, "effective_density_of_conduction_states_at_300_K_per_cm3": 3.1e+20, "distance_to_the_next_conduction_band_of_its_spin_eV": 0.0, "hole_mass_mₑ": 2.3, "hole_masses_by_direction_mₑ": {"along a": 0.98, "along c": 4.0, "along b": 32}, "hole_density_of_states_mass_mₑ": 4.2, "effective_density_of_valence_states_at_300_K_per_cm3": 2.2e+20, "distance_to_the_next_valence_band_of_its_spin_eV": 0.0}, "ground_state": {"method": "r²SCAN", "program": "dft", "energy_above_hull_meV_per_atom": 22, "magnetic_order": "antiferromagnetic"}, "notes_on_the_results": {"notes": ["The gap of these bands, 0.32 eV, is well under HSE06's, 1.04, so their edges may be other states than the real ones, or have other shapes.", "The magnetic cell is twice as large as the crystal's primitive cell. That folds the bands, so the next band can be the same one, brought from another wavevector."]}, "run_times": {"this_property": ["r²SCAN single point with band energies, 6 runs (36 atoms, 90 k-points, spin-polarised): from 2.0 min (bands at 1 k-point) to 18 min (bands at 320 k-points) on 16 vCPUs (Intel Xeon), summing to 69 min.", "BoltzTraP2, band interpolation and Boltzmann transport (36 atoms, 20 bands, 512 irreducible k-points): 6 s on 4 vCPUs (Intel Xeon).", "Together these used 18 vCPU-hours."]}}